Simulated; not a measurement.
{"formula": "Rb2P2S6", "space_group": "Immm", "property": "electronic permittivity and Born charges", "method": {"name": "HSE06 perturbation theory, with the ions held, on the structure from r²SCAN+rVV10", "program": "dft", "known_error": "In our tests of HSE06 on 19 crystals without moments, the electronic permittivity was typically 2% from the measured one, and at worst 35% too low."}, "notes": ["The indices and the reflectance, at normal incidence, hold well below the gap and above the vibrations, and the polarisability is by Clausius and Mossotti's relation. A single permittivity is a mean over directions, and the single index and the reflectance follow from the mean electronic permittivity. The principal indices are listed lowest first, and the birefringence is their spread.", "Tensors have x along a and y in the plane of a and b, and a Born tensor is that of the atom at its site's listed position, with a row for each direction of the field. An element's sites are numbered in the structure's order.", "The structure's stability wasn't tested in HSE06.", "The remaining notes are on the crystal's structure and ground state.", "The gap in r²SCAN+rVV10 is typically 20 to 30% too narrow, by our tests."], "structure": {"cell": {"a": 6.932, "b": 8.335, "c": 9.225}, "sites": [["Rb", "4g", 0, 0.2632, 0], ["P", "4i", 0, 0, 0.34], ["S", "4h", 0, 0.1876, 0.5], ["S", "8m", 0.2445, 0, 0.2304]], "relaxed_in": "r²SCAN+rVV10", "starting_structure": "a calculated one from the Materials Project"}, "values": {"electronic_permittivity": 3.7, "refractive_index": 1.92, "principal_refractive_indices": [1.788, 1.973, 2.006], "birefringence": 0.218, "reflectance_below_the_gap": 0.1, "electronic_polarisability_Å3_per_formula_unit": 30.2, "electronic_permittivity_tensor": [[3.89, 0, 0], [0, 3.2, 0], [0, 0, 4.02]], "born_charges_e": [{"site": "Rb", "mean": 1.23, "tensor": [[1.26, 0, 0], [0, 1.17, 0], [0, 0, 1.26]]}, {"site": "P", "mean": 2.44, "tensor": [[2.9, 0, 0], [0, 0.77, 0], [0, 0, 3.65]]}, {"site": "S1", "mean": -1.05, "tensor": [[-0.45, 0, 0], [0, -0.71, 0], [0, 0, -1.99]]}, {"site": "S2", "mean": -1.31, "tensor": [[-1.86, 0, 0.5], [0, -0.62, 0], [0.77, 0, -1.46]]}]}, "ground_state": {"method": "r²SCAN+rVV10", "program": "dft", "energy_above_hull_meV_per_atom": 0, "magnetic_order": "none"}, "run_times": {"this_property": ["HSE06 single point (10 atoms, 3×3×3 k-mesh): 11 s on 16 vCPUs (AMD EPYC).", "HSE06 DFPT permittivity and Born charges with their ground state (10 atoms, 3×3×3 k-mesh, further k-points of its own for the field's response): 44 s on 16 vCPUs (AMD EPYC).", "Together these used 15 vCPU-minutes."]}}